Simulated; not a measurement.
{"formula": "LaRh5Sb2", "space_group": "Immm", "property": "relaxed structure and formation energy", "method": {"name": "r²SCAN", "program": "dft", "known_error": "On compounds other than oxides and halides in our tests, it missed measured formation enthalpies by 0.06 eV per atom and volumes by 1.6% on average. Its competing phases and elements may have used any of our builds. Put on one zero, their energies agreed within 0.13 meV per atom in nine of ten, but about one magnetic run in fifty ended in another state."}, "notes": ["A learned potential took the relaxation's first steps, and DFT finished it. No distortion of lower symmetry was looked for, except any that an order of spins or orbitals brings, so the crystal may be unstable against one.", "The values with spin–orbit coupling rest on a further run, with no atom moved. All the others leave it out.", "The hull is built from a list of measured and predicted phases of these elements, in the same method. Most of those were relaxed by a learned potential and then loosely by DFT, which in a few left the potential's cell as it was.", "In our tests the cohesive energies of 22 transition metals missed by 0.4 eV per atom on average, and a compound carries its elements' errors in proportion.", "The states at the Fermi level are averaged over about 0.1 eV.", "A label such as Rh1 counts that element's sites, in the structure's order.", "The formation energy is relative to double hcp La, fcc Rh and rhombohedral Sb.", "Our list of phases has no other structure of this formula, so none was compared."], "structure": {"cell": {"a": 4.001, "b": 7.166, "c": 10.412}, "sites": [["La", "2a", 0, 0, 0], ["Rh", "2d", 0.5, 0, 0.5], ["Rh", "8l", 0, 0.1933, 0.365], ["Sb", "4j", 0.5, 0, 0.2569]], "relaxed_in": "r²SCAN", "before_relaxation": {"source": "a calculated one from the Alexandria database", "space_group": "Immm", "cell": {"a": 4.007, "b": 7.246, "c": 10.479}, "sites": [["La", "2a", 0, 0, 0], ["Rh", "2d", 0.5, 0, 0.5], ["Rh", "8l", 0, 0.1942, 0.3648], ["Sb", "4j", 0.5, 0, 0.2563]]}}, "values": {"formation_energy_eV_per_atom": -0.542, "energy_above_hull_meV_per_atom": 73, "cohesive_energy_eV_per_atom": 5.07, "band_gap_eV": 0.0, "states_at_fermi_level_per_eV_per_atom": 0.65, "unenhanced_sommerfeld_coefficient_mJ_per_K2_per_mol_of_atoms": 1.54, "density_g_per_cm3": 9.98, "volume_Å3_per_atom": 18.66, "magnetic_order": "none", "formation_energy_with_spin_orbit_eV_per_atom": -0.538, "band_gap_with_spin_orbit_eV": 0.0, "states_at_fermi_level_with_spin_orbit_per_eV_per_atom": 0.65, "dimensions_of_bonding": 3, "is_polar": false, "nearest_neighbours_Å": {"Rh–Sb": 2.53, "La–Rh": 3.29}, "neighbours": {"La": "10 Rh (8 at 3.29 and 2 at 3.58 Å), 4 Sb at 3.34 Å and 2 La at 4.00 Å", "Rh1": "2 Sb at 2.53 Å (180° apart), 8 Rh at 2.81 Å and 2 La at 3.58 Å", "Rh2": "3 Sb (1 at 2.54 and 2 at 2.68 Å), 6 Rh (1 at 2.77, 3 at 2.81 and 2 at 3.22 Å) and 2 La at 3.29 Å", "Sb": "7 Rh (1 at 2.53, 2 at 2.54 and 4 at 2.68 Å) and 2 La at 3.34 Å"}, "lowest_mixture_of_other_formulas": [{"formula": "LaRh3Sb2", "space_group": "C2/m", "share_of_atoms": 0.75, "formation_energy_eV_per_atom": -0.821, "structure_is_from": "Alexandria"}, {"formula": "Rh", "share_of_atoms": 0.25}], "energy_above_that_mixture_meV_per_atom": 73}, "notes_on_the_results": {"notes": ["No lower state came from starting with parallel spins."]}, "run_times": {"relaxation_and_ground_state": ["The learned potential PET-MAD, first guess at the structure, which DFT may not use (8 atoms): 12 s on 4 vCPUs (Intel Xeon).", "r²SCAN single point, 5 runs (8 atoms): from 11 s (288 k-points, light settings) to 20 s (576 k-points) on 4 vCPUs (AMD EPYC), summing to 81 s.", "r²SCAN relaxation (8 atoms, 288 k-points, 5 steps): 12 s on 16 vCPUs (AMD EPYC).", "r²SCAN single point with band energies (8 atoms, 288 k-points, bands at 244 k-points): 13 s on 16 vCPUs (AMD EPYC).", "r²SCAN single point with density of states (8 atoms, 135 k-points, 1,080-point k-mesh for the density of states): 20 s on 4 vCPUs (AMD EPYC).", "r²SCAN+SOC single point with density of states (8 atoms, 135 k-points, 1,080-point k-mesh for the density of states): 21 s on 16 vCPUs (AMD EPYC).", "Together these used 20 vCPU-minutes."]}}